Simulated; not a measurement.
{"property": "core-level binding energies and their shifts (XPS)", "surface": "bare Ir(111)", "species": "Ta(NtBu)(NEt2)3 ((tert-butylimido)tris(diethylamido)tantalum), adsorbed whole. Its Ta is bonded to 1 Ir of the surface; 3 of its N are each bonded to 1 Ir of the surface.", "structure_from": "r²SCAN+rVV10 in our DFT code relaxed it, after a search with a learned potential. It's the lowest structure found in which the adsorbate stays whole, and its reactions, which may lead lower, weren't searched for. In that functional it lies at -3.29 eV from the clean slab and the free adsorbate.", "series": ["Core levels after adsorption of compounds of Ta on bare Ir(111), changing the ligands", "Core levels after adsorption of Ta(NtBu)(NEt2)3 on the close-packed faces of bare metals, changing the metal"], "slab": "The slab was cut from the bulk crystal, with 4 atomic layers. The lowest 2 are held at the bulk's places. Its pattern was then repeated in a wider cell. Here its cell has 100 Ir, Ta, 16 C, 4 N and 39 H in all, on 1.59 nm², which makes 0.63 of the added species per nm².", "definition": "A binding energy is the energy that takes one electron out of that atom's core shell, with the other electrons relaxed and the nuclei held, as in the main line of an X-ray photoelectron spectrum (XPS). It counts from the Fermi level. For a shift from a gas, the clean face's work function is added. A shift is this line less the other, so that a positive one is a higher binding energy. Its initial-state part is the change in the depth of the shell's Kohn–Sham level without a hole, and its final-state part is the rest, which is negative where the hole is better screened. Satellites, multiplets and vibrations are left out.", "method": "Plane-wave PAW DFT in VASP 6.6.1, in r²SCAN, RPBE and PBEsol, all on that one structure, with a cutoff of 450 eV, real-space projectors, Gaussian smearing of 0.15 eV, a shifted 3×3 mesh, and the Coulomb kernel cut off across the vacuum. The PAW files are Ir, Ta_pv, C, N_GW and H. Each energy is the difference of two self-consistent total energies, with and without the hole (ΔSCF). The hole is spherical and has no spin, and the rest of the core is frozen. The runs have no spin. The electron goes to the Fermi level. Our own classical correction, for a charge and its mirror image with the calculated dipole, takes out the repulsion of the hole's periodic images. Charges are Bader's, from critic2, and count the hole's own. They're only a rough guide to a shift, since a hole makes its atom's basin swell, and the border between two atoms of one element moves easily. So a species' gain of Bader electrons overstates what the hole draws from the slab, most of all where its atom is bonded to the surface. A bond here is a distance within about 0.4 Å of the sum of two covalent radii.", "scale": "The calculation gives only differences, so each functional is made to match one measured line of each element, which no shift depends on: Ta 4f7/2 at 21.6 eV from the Fermi level in tantalum (as given by the X-Ray Data Booklet); N 1s at 405.52 eV in NH3 gas (as given by Jana and Herbert, 2023); C 1s at 290.84 eV in CH4 gas (as given by Wang and Chong, 2025); Ir 4f7/2 at 60.8 eV from the Fermi level in iridium (as given by the X-Ray Data Booklet).", "known_errors": "Our lab check was on faces of metals, clean and with atoms or small molecules. r²SCAN missed 19 measured shifts of the substrate's own top atoms by 0.07 eV on average, or 20% of their mean size (RPBE by 0.06 eV and PBEsol by 0.06 eV), and by 0.1 at most, and had the right sign in 15 of the 15 of 0.2 eV or more. It missed 34 binding energies by 0.20 eV on average, or 0.05% (RPBE by 0.26 eV and PBEsol by 0.27 eV), and by 0.7 at most. In a change of those from one species or surface to another it missed by 0.29 eV, or 23% of the changes' mean size. That met our own marks. It had no case like this one, with such a species on this sort of substrate, so these values' errors may be larger. A transition metal's own line in a compound is less sure: r²SCAN missed 6 measured shifts of Ti, Cr, Fe and Co between gases by 0.45 eV on average, or 18% (HSE06 by 0.30 eV). The scale of Ta is set in a metallic crystal, and carries over to other materials less well. On such scales r²SCAN's binding energies of gases were off from measurements by -0.1 to +0.1 eV for Sn, -1.2 to -0.3 eV for Ti, -1.1 to -0.3 eV for Cr, +0.3 to +0.4 eV for Fe and +0.2 to +0.9 eV for Co (at most 0.3%), and no other element was tested. A distance between such a line and another element's has that error too, and shifts between like compounds should be surer. On the molecules by which we chose the PAW files, r²SCAN's shifts differed on average from those of all-electron PySCF, whose whole core relaxes, by 0.19 eV for Ta (6%; 3 molecules; 0.07 eV in the final-state part alone), 0.04 eV for N (1%; 8 molecules; 0.02 eV in the final-state part alone) and 0.05 eV for C (1%; 10 molecules; 0.03 eV in the final-state part alone). No all-electron calculation has tested the frozen core of Ir. In tests on Al, Cu or Ru, a line moved by 0.02 eV on average and 0.07 at most with the holes twice as far apart, at the same coverage (6 holes, in PBEsol); by 0.01 eV on average and 0.02 at most with a finer k-mesh (6 holes, in PBEsol); by 0.04 eV on average and 0.14 at most with a cutoff of 600 eV and exact projectors (6 holes, in r²SCAN). At the top of a tall species the holes' distance moved one by 0.11 eV. No thicker slab of a metal was tested. No shift of a surface species from a free molecule was checked against measurements, and such a one also has the error of the face's vacuum level. The lines are for this coverage, and include the field of the species in the other cells. In three PBEsol tests outside metals, a quarter of the coverage moved a line by 0.14 to 0.37 eV, or 14 to 27% of the species' change to the vacuum level. A line also depends on its structure: bonds 0.02 Å shorter moved one molecule's Hf 4f by 0.22 eV.", "substrate": {"about": "Its own lines are of a hole in a supercell of 64 atoms of the bulk crystal, at the slab's calculated lattice. The scales' crystals have lattices of their own, so even a pure metal's line can differ a little from the one that sets its scale.", "binding_energy_eV": {"Ir 4f7/2": {"r²SCAN": 60.81, "RPBE": 60.81, "PBEsol": 60.81}}, "clean_face's_work_function_eV": {"r²SCAN": 5.56, "RPBE": 5.35, "PBEsol": 5.64}, "work_function_with_the_species_in_r²SCAN_eV": 3.63}, "lines": [{"line": "Ta 4f7/2", "atom": "Ta1", "which_is": "Ta in Ta(NtBu)(NEt2)3, bonded to 4 N, and to Ir of the surface", "atoms_like_it_with_itself": 1, "bond_lengths_ang": {"N": [1.92, 2.03, 2.31, 2.31], "surface Ir": [2.54]}, "height_over_the_clean_face's_outermost_heavy_atom_ang": 2.4, "binding_energy_eV": {"r²SCAN": 23.91, "RPBE": 23.68, "PBEsol": 23.59}, "shifts": [{"from": "free Ta(NtBu)(NEt2)3's Ta bonded to 4 N", "eV": {"r²SCAN": 0.64, "RPBE": 0.56, "PBEsol": 0.78}, "initial-state_part_in_r²SCAN_eV": 2.98, "final-state_part_in_r²SCAN_eV": -2.34}], "in_r²SCAN": {"bader_charge_without_and_with_the_hole_e": [2.24, 1.82], "species'_gain_of_bader_electrons_with_the_hole": 1.06, "correction_for_the_hole's_images_already_included_eV": 0.0}}, {"line": "N 1s", "atom": "N2", "which_is": "N in Ta(NtBu)(NEt2)3, bonded to 2 C and Ta, and to Ir of the surface", "atoms_like_it_with_itself": 2, "bond_lengths_ang": {"C": [1.48, 1.49], "Ta": [2.31], "surface Ir": [2.18]}, "height_over_the_clean_face's_outermost_heavy_atom_ang": 2.3, "binding_energy_eV": {"r²SCAN": 397.99, "RPBE": 398.06, "PBEsol": 398.22}, "shifts": [{"from": "free Ta(NtBu)(NEt2)3's N bonded to 2 C and Ta", "eV": {"r²SCAN": 0.73, "RPBE": 0.67, "PBEsol": 0.87}, "initial-state_part_in_r²SCAN_eV": 3.03, "final-state_part_in_r²SCAN_eV": -2.3}], "in_r²SCAN": {"bader_charge_without_and_with_the_hole_e": [-1.11, -1.14], "species'_gain_of_bader_electrons_with_the_hole": 0.71, "correction_for_the_hole's_images_already_included_eV": -0.01}}, {"line": "C 1s", "atom": "C3", "which_is": "C in Ta(NtBu)(NEt2)3, bonded to 2 H, N and C", "atoms_like_it_with_itself": 6, "bond_lengths_ang": {"H": [1.09, 1.11], "N": [1.49], "C": [1.52]}, "height_over_the_clean_face's_outermost_heavy_atom_ang": 2.9, "binding_energy_eV": {"r²SCAN": 284.86, "RPBE": 284.86, "PBEsol": 284.87}, "shifts": [{"from": "free Ta(NtBu)(NEt2)3's C bonded to 2 H, N and C (the mean of 6 such atoms, at 290.82 eV in r²SCAN, which lie from 290.63 to 291.03)", "eV": {"r²SCAN": -0.4, "RPBE": -0.52, "PBEsol": -0.33}, "initial-state_part_in_r²SCAN_eV": 1.82, "final-state_part_in_r²SCAN_eV": -2.22}], "in_r²SCAN": {"bader_charge_without_and_with_the_hole_e": [0.29, -0.76], "species'_gain_of_bader_electrons_with_the_hole": 0.59, "range_of_the_like_atoms'_initial-state_shifts_from_this_one_eV": [-0.26, 0.39], "correction_for_the_hole's_images_already_included_eV": -0.01}}, {"line": "N 1s", "atom": "N4", "which_is": "N in Ta(NtBu)(NEt2)3, bonded to C and Ta, and to Ir of the surface", "atoms_like_it_with_itself": 1, "bond_lengths_ang": {"C": [1.5], "Ta": [1.92], "surface Ir": [2.17]}, "height_over_the_clean_face's_outermost_heavy_atom_ang": 2.4, "binding_energy_eV": {"r²SCAN": 396.83, "RPBE": 396.92, "PBEsol": 397.13}, "shifts": [{"from": "free Ta(NtBu)(NEt2)3's N bonded to C and Ta", "eV": {"r²SCAN": 0.83, "RPBE": 0.79, "PBEsol": 0.99}, "initial-state_part_in_r²SCAN_eV": 3.18, "final-state_part_in_r²SCAN_eV": -2.35}], "in_r²SCAN": {"bader_charge_without_and_with_the_hole_e": [-1.12, -1.11], "species'_gain_of_bader_electrons_with_the_hole": 0.81, "correction_for_the_hole's_images_already_included_eV": -0.01}}, {"line": "N 1s", "atom": "N5", "which_is": "N in Ta(NtBu)(NEt2)3, bonded to 2 C and Ta", "atoms_like_it_with_itself": 1, "bond_lengths_ang": {"C": [1.46, 1.46], "Ta": [2.03]}, "height_over_the_clean_face's_outermost_heavy_atom_ang": 3.9, "binding_energy_eV": {"r²SCAN": 397.76, "RPBE": 397.79, "PBEsol": 397.93}, "shifts": [{"from": "free Ta(NtBu)(NEt2)3's N bonded to 2 C and Ta", "eV": {"r²SCAN": 0.5, "RPBE": 0.4, "PBEsol": 0.59}, "initial-state_part_in_r²SCAN_eV": 2.17, "final-state_part_in_r²SCAN_eV": -1.67}], "in_r²SCAN": {"bader_charge_without_and_with_the_hole_e": [-1.26, -1.18], "species'_gain_of_bader_electrons_with_the_hole": 0.71, "correction_for_the_hole's_images_already_included_eV": -0.05}}, {"line": "C 1s", "atom": "C6", "which_is": "C in Ta(NtBu)(NEt2)3, bonded to N and 3 C", "atoms_like_it_with_itself": 1, "bond_lengths_ang": {"N": [1.5], "C": [1.53, 1.54, 1.54]}, "height_over_the_clean_face's_outermost_heavy_atom_ang": 3.3, "binding_energy_eV": {"r²SCAN": 285.78, "RPBE": 285.79, "PBEsol": 285.87}, "shifts": [{"from": "free Ta(NtBu)(NEt2)3's C bonded to N and 3 C", "eV": {"r²SCAN": 0.53, "RPBE": 0.41, "PBEsol": 0.58}, "initial-state_part_in_r²SCAN_eV": 2.35, "final-state_part_in_r²SCAN_eV": -1.82}], "in_r²SCAN": {"bader_charge_without_and_with_the_hole_e": [0.39, -0.65], "species'_gain_of_bader_electrons_with_the_hole": 0.61, "correction_for_the_hole's_images_already_included_eV": -0.03}}, {"line": "C 1s", "atom": "C7", "which_is": "C in Ta(NtBu)(NEt2)3, bonded to 3 H and C", "atoms_like_it_with_itself": 9, "bond_lengths_ang": {"H": [1.08, 1.09, 1.09], "C": [1.52]}, "height_over_the_clean_face's_outermost_heavy_atom_ang": 4.1, "doubt": "The hole draws much of an electron from the slab, although it lies over 4 Å above the surface. That state may be weak in a spectrum, whose main line would then lie higher.", "binding_energy_eV": {"r²SCAN": 284.75, "RPBE": 284.79, "PBEsol": 284.74}, "shifts": [{"from": "free Ta(NtBu)(NEt2)3's C bonded to 3 H and C (the mean of 6 such atoms, at 290.05 eV in r²SCAN, which lie from 289.90 to 290.23)", "eV": {"r²SCAN": 0.27, "RPBE": 0.14, "PBEsol": 0.33}, "initial-state_part_in_r²SCAN_eV": 1.93, "final-state_part_in_r²SCAN_eV": -1.66}], "in_r²SCAN": {"bader_charge_without_and_with_the_hole_e": [0.0, -1.09], "species'_gain_of_bader_electrons_with_the_hole": 0.57, "range_of_the_like_atoms'_initial-state_shifts_from_this_one_eV": [-0.35, 0.25], "correction_for_the_hole's_images_already_included_eV": -0.06}}, {"line": "Ir 4f7/2", "atom": "Ir8", "which_is": "surface Ir bonded to 9 Ir, and to N of the species", "atoms_like_it_with_itself": 3, "bond_lengths_ang": {"Ir": "2.69 to 2.81", "species N": [2.18]}, "height_over_the_clean_face's_outermost_heavy_atom_ang": 0.2, "binding_energy_eV": {"r²SCAN": 60.61, "RPBE": 60.61, "PBEsol": 60.62}, "shifts": [{"from": "the substrate's own line", "eV": {"r²SCAN": -0.2, "RPBE": -0.2, "PBEsol": -0.19}, "initial-state_part_in_r²SCAN_eV": -0.3, "final-state_part_in_r²SCAN_eV": 0.1}], "in_r²SCAN": {"bader_charge_without_and_with_the_hole_e": [0.13, -0.03], "correction_for_the_hole's_images_already_included_eV": 0.0}}, {"line": "Ir 4f7/2", "atom": "Ir9", "which_is": "surface Ir bonded to 9 Ir, and to Ta of the species", "atoms_like_it_with_itself": 1, "bond_lengths_ang": {"Ir": "2.68 to 2.87", "species Ta": [2.54]}, "height_over_the_clean_face's_outermost_heavy_atom_ang": 0.1, "binding_energy_eV": {"r²SCAN": 60.45, "RPBE": 60.44, "PBEsol": 60.44}, "shifts": [{"from": "the substrate's own line", "eV": {"r²SCAN": -0.36, "RPBE": -0.36, "PBEsol": -0.37}, "initial-state_part_in_r²SCAN_eV": -0.54, "final-state_part_in_r²SCAN_eV": 0.18}], "in_r²SCAN": {"bader_charge_without_and_with_the_hole_e": [-0.39, -0.51], "correction_for_the_hole's_images_already_included_eV": 0.0}}], "agreement_of_the_functionals": {"shifts_whose_sign_they_agree_on": 9, "shifts_whose_sign_they_disagree_on": 0, "their_mean_span": "0.15 eV, or 31% of the shifts' mean size"}, "clean_face's_top_atoms'_binding_energies_in_r²SCAN_eV": ["Ir bonded to 9 Ir, 0.0 Å deep: 60.34", "Ir bonded to 12 Ir, 2.2 Å deep: 60.96"], "structure": {"about": "In Å, with z along the outward normal. The atoms with lines are numbered, and the rest of the species and the slab's nearest atoms follow.", "cell_ang": [[13.555, 0.0, 0.0], [-6.777, 11.739, 0.0], [0.0, 0.0, 24.0]], "atoms": ["Ta1 0.00 0.00 0.00", "N2 -0.01 -2.31 -0.04", "C3 1.27 -2.84 0.49", "N4 -1.92 -0.02 0.02", "N5 1.30 0.01 1.56", "C6 -3.16 -0.03 0.88", "C7 1.64 3.22 1.73", "Ir8 -0.28 -2.37 -2.20", "Ir9 1.06 0.01 -2.30", "C -3.89 -1.38 0.91", "C -4.20 0.99 0.44", "C -2.85 0.30 2.36", "H -4.01 -1.79 -0.09", "H -4.90 -1.23 1.31", "H -3.39 -2.11 1.54", "H -4.79 0.61 -0.41", "H -3.80 1.96 0.15", "H -4.94 1.14 1.23", "H -2.38 1.27 2.48", "H -2.24 -0.47 2.83", "H -3.80 0.32 2.89", "C -1.32 4.39 0.79", "C -1.13 2.89 0.78", "N -0.03 2.31 -0.03", "C 1.22 3.03 0.29", "H -0.43 4.96 1.06", "H -2.12 4.64 1.49", "H -1.66 4.77 -0.19", "H -2.04 2.41 0.44", "H -0.96 2.57 1.82", "H 1.17 4.04 -0.18", "H 2.05 2.51 -0.24", "H 0.88 3.73 2.34", "H 2.53 3.86 1.73", "H 1.91 2.29 2.21", "C 3.70 0.22 0.83", "C 2.71 -0.11 1.92", "C 0.48 0.17 2.75", "C 0.70 -0.85 3.87", "H 3.56 -0.44 -0.04", "H 4.72 0.04 1.19", "H 3.63 1.25 0.50", "H 2.90 0.56 2.77", "H 2.91 -1.12 2.30", "H 0.61 1.17 3.19", "H -0.57 0.13 2.45", "H 1.64 -0.66 4.39", "H -0.10 -0.77 4.61", "H 0.71 -1.87 3.50", "C -1.19 -3.12 2.06", "C -1.12 -3.09 0.55", "C 1.45 -4.34 0.58", "H -2.07 -3.69 2.36", "H -1.29 -2.11 2.48", "H -0.32 -3.59 2.52", "H -2.04 -2.69 0.14", "H -1.06 -4.13 0.17", "H 2.09 -2.41 -0.13", "H 1.42 -2.41 1.48", "H 2.51 -4.59 0.64", "H 0.93 -4.78 1.44", "H 1.05 -4.89 -0.30", "Ir 1.04 -4.71 -2.41", "Ir -4.44 0.00 -2.42", "Ir -1.81 -0.02 -2.14", "Ir -0.32 2.38 -2.19", "Ir -1.68 4.72 -2.39", "Ir 2.42 2.35 -2.41", "Ir 2.42 -2.34 -2.41", "Ir 1.04 4.73 -2.40", "Ir 3.74 0.01 -2.40", "Ir -3.07 -2.38 -2.39", "Ir 3.73 -9.36 -2.41", "Ir -0.33 0.79 -4.49", "Ir -1.70 -4.70 -2.39", "Ir 1.02 -1.55 -4.54", "Ir 2.38 0.80 -4.58", "Ir -0.33 -3.87 -4.53", "Ir -1.66 -1.53 -4.48", "Ir 1.01 -9.36 -2.42", "Ir 7.79 -2.35 -2.40", "Ir -7.12 0.01 -2.40", "Ir 2.38 -7.04 -2.40", "Ir -3.02 7.05 -2.40", "Ir -0.33 -7.04 -2.40", "Ir 5.11 -2.34 -2.40"]}, "run_times": ["the ground state of a slab in VASP, in PBEsol and then RPBE and then r²SCAN (160 atoms): 9,764 s on 16 vCPUs (AMD EPYC).", "a core hole of a slab in VASP, in PBEsol and then RPBE and then r²SCAN, 9 runs (160 atoms): 5,322 to 12,115 s each on 16 vCPUs (AMD EPYC, Intel Xeon)."]}